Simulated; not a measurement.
{"material": "amorphous SiO₂/largely crystalline HfO₂ with an oxide layer of 75% Zr and 25% Dy", "family": "dipole layers between amorphous silica and largely crystalline hafnia", "design": {"dopant": "Dy", "codopant": "Zr", "share": 75}, "added_cations_1e14_per_cm2": {"Dy": 1.81, "Zr": 5.44}, "method": "Learned potentials made this structure. NEP89 quenched the two films, and PET-MAD relaxed them, and then, with every mass set to 25 u, melted the middle of the stack at 5000 K, held it at 3200 K for 4.5 ps, cooled it to 1400 K in 9 ps and then to 100 K, and relaxed it. r²SCAN in our DFT code at 500 eV (PAW, Γ point, dipole correction) then relaxed it for up to 12 steps, towards 0.12 eV/Å. Atoms tagged 0 stayed where the potentials put them, and those tagged 2 moved as one body. The undoped stacks' and crystalline oxides' values were calculated beforehand in our DFT code, with the same PAW files. A threshold shift is the vacuum step of a blank, which is the same stack with a layer of HfO₂, less this stack's. The learned potential is poor for open 4f shells, so it melted Y in place of Dy, and only the DFT relaxation tells the two apart. There Dy is trivalent, with its 4f electrons held in the core, so their levels are left out of the gap.", "check_against_measurements": "This method missed its check: for six elements, differences between mean shifts were 0.32 V off, where 0.25 was allowed and predicting no change gives 0.44. That supports a large change's direction, and not its size. The other quantities are unchecked. Measured with Dy alone, in other stacks: about −0.25 V from a 1 nm cap, of which an unknown share reached the interface (Van Elshocht et al., Journal of Vacuum Science and Technology B 27, 209, 2009). No measured shift was compared for Zr.", "limits": "There is no silicon channel, gate metal or fixed charge, and the layer was put at the interface by hand. The potentials have no explicit long-range electrostatics. PET-MAD's energies favour large dipoles more than r²SCAN's do, so it probably exaggerates differences between layers. The slab's free faces can set its gap. The melt's height is fixed by an assumed volume for each oxide, which the added thickness mostly repeats.", "note": "This is one small glass. Its step scatters from glass to glass by 0.6 to 1.2 V, depending on the layer, so only the mean of many is a prediction. A state's shares are as our DFT code divides it among the atoms, and another division would give other shares.", "caution": "Some of these results are doubtful; see the notes after them.", "zero_of_the_shifts": "The blank only adds HfO₂ to HfO₂, which should shift nothing, yet its vacuum step lies 0.26 ± 0.05 V from that of the stack with no layer, for an unknown cause. So the zero of these shifts is unsure by about that much, and those from the blank were mostly more negative than the measured ones. This layer's mean shift is negative from the blank and positive from the stack with no layer, so the calculation doesn't show which way it moves a threshold.", "threshold_shift_of_all_cells_V": {"mean": -0.199, "standard_error": 0.063, "cells": 128, "mean_from_the_stack_with_no_layer": 0.065}, "r2SCAN": {"vacuum_step_hafnia_less_silica_eV": -0.956, "slab_gap_eV": 4.209, "highest_filled_state_shares": {"O": 0.95, "Si": 0.0, "Hf": 0.05, "Zr": 0.0, "Dy": 0.0}, "lowest_empty_state_shares": {"O": 0.33, "Si": 0.01, "Hf": 0.15, "Zr": 0.51, "Dy": 0.0}, "threshold_shift_V": -0.604, "largest_force_left_eV_per_angstrom": 0.097, "dopants": {"Dy": {"effective_coordination_number": 4.32, "oxygen_bond_angstrom": 2.236, "share_of_its_oxygens_on_Si": 0.78, "share_of_its_oxygens_on_Hf": 0.33}, "Zr": {"effective_coordination_number": 5.15, "oxygen_bond_angstrom": 2.078, "share_of_its_oxygens_on_Si": 0.29, "share_of_its_oxygens_on_Hf": 0.58}}, "Si_O_Si_bridges": 42, "oxygens_on_one_Si": 12, "O_O_bonds": 0}, "structure_from_the_learned_potentials": {"cell_angstrom": [10.5, 10.5, 29.0], "elements": "O O Si O O O O Si Si O O Si O O O Si O O Si Si Si O O Si O O O Si O O Si Si O O O O O Si Si O O O Si Si O O Si O O Si O O O O O O O O O Si O Si Si O O O O Si Si O O Si O Hf O Hf O Hf Hf O O Hf Hf O O O O Hf O O O O O O O Hf O Hf O Hf O Hf O O Hf O O Hf O O O Hf O Hf O O O O O Hf O O O Hf O O O O Hf Hf O Hf Hf Hf O O O Hf O O O O O Hf O Zr Zr Dy O O O O O Zr Zr O Zr O O O O Zr O O O Dy O", "tags": "01110100010100111001001000001100110001001010111011101010000110101111011111221112112122221122211211111212211122222222111112111212122112122221122211111111111111111111111", "positions_angstrom": [[2.293, 9.936, 7.095], [5.847, 0.358, 10.612], [3.189, 3.129, 15.692], [2.922, 4.912, 10.819], [10.026, 10.475, 7.301], [9.893, 7.938, 11.331], [7.614, 9.796, 5.992], [3.198, 8.731, 6.501], [0.568, 2.601, 8.568], [3.009, 6.844, 14.132], [9.346, 1.275, 5.204], [4.482, 6.67, 13.318], [1.461, 1.271, 8.576], [9.196, 4.045, 5.335], [7.506, 2.309, 10.816], [6.636, 6.505, 9.635], [7.597, 0.186, 14.512], [6.15, 9.936, 8.147], [1.002, 10.329, 7.995], [9.37, 6.34, 11.276], [3.392, 6.002, 7.377], [3.493, 7.612, 7.654], [4.172, 7.228, 11.808], [0.441, 7.893, 5.701], [5.853, 1.203, 6.186], [0.282, 7.858, 7.342], [1.754, 5.787, 7.444], [6.083, 5.442, 6.643], [8.191, 6.192, 10.13], [6.448, 8.103, 9.923], [0.398, 6.431, 8.153], [9.341, 2.633, 6.124], [4.835, 3.084, 10.504], [5.858, 1.938, 12.982], [2.081, 8.043, 5.429], [0.166, 2.857, 7.026], [4.703, 9.292, 6.019], [4.277, 4.561, 9.975], [6.062, 10.117, 6.531], [10.09, 9.16, 5.12], [1.336, 3.001, 11.766], [6.029, 2.026, 8.646], [1.405, 4.27, 10.822], [9.2, 10.286, 5.895], [0.693, 9.517, 9.382], [1.229, 3.913, 9.222], [3.567, 8.672, 11.434], [9.614, 5.577, 7.557], [4.013, 9.683, 12.634], [6.038, 1.992, 10.236], [9.825, 2.332, 9.691], [6.267, 6.156, 8.086], [2.647, 2.588, 14.317], [4.55, 5.86, 6.176], [4.1, 9.163, 9.975], [10.116, 6.56, 5.189], [7.469, 5.895, 5.87], [5.995, 3.833, 6.647], [8.076, 2.392, 7.104], [5.664, 9.5, 9.629], [2.286, 4.31, 16.319], [9.087, 5.544, 5.98], [9.101, 2.159, 11.144], [3.85, 4.76, 8.347], [1.946, 8.56, 11.431], [3.265, 2.05, 16.931], [5.549, 5.531, 10.35], [0.722, 8.318, 10.423], [6.465, 2.39, 7.129], [9.636, 0.873, 12.028], [0.825, 6.919, 9.594], [9.052, 4.552, 13.423], [0.657, 2.099, 18.839], [8.083, 9.968, 19.05], [4.494, 0.526, 21.871], [7.986, 1.788, 23.45], [7.432, 9.382, 12.377], [0.792, 5.85, 19.783], [2.398, 3.297, 18.479], [6.232, 2.939, 23.879], [1.372, 9.893, 17.986], [5.998, 7.823, 17.406], [9.732, 4.374, 22.348], [9.607, 4.486, 20.24], [4.494, 5.776, 21.865], [9.739, 0.497, 23.824], [0.983, 0.531, 21.866], [4.488, 7.035, 23.447], [6.14, 5.929, 16.94], [9.255, 9.87, 17.209], [9.742, 8.189, 23.877], [7.99, 8.504, 22.064], [4.491, 8.503, 22.058], [5.47, 2.036, 18.593], [4.11, 8.216, 16.566], [4.487, 1.788, 23.45], [9.81, 9.96, 20.138], [4.571, 0.671, 19.801], [6.319, 10.048, 20.161], [9.518, 3.17, 18.356], [6.695, 2.288, 16.272], [0.984, 1.788, 23.449], [1.991, 9.907, 15.057], [0.983, 3.255, 22.057], [0.985, 7.039, 23.444], [2.808, 9.708, 20.205], [7.97, 4.538, 18.221], [8.085, 5.987, 19.709], [6.243, 0.498, 23.822], [4.486, 3.25, 22.055], [2.736, 5.746, 23.809], [9.739, 9.626, 22.35], [7.982, 5.781, 21.867], [2.735, 4.369, 22.345], [7.984, 3.254, 22.059], [0.978, 5.779, 21.864], [8.375, 1.455, 18.5], [4.196, 4.449, 18.289], [4.786, 7.569, 18.938], [0.388, 9.33, 16.08], [2.615, 4.535, 20.233], [2.736, 8.186, 23.875], [4.172, 10.208, 18.113], [5.232, 0.871, 16.826], [1.428, 7.634, 16.72], [6.237, 5.746, 23.823], [0.726, 4.57, 18.245], [6.236, 8.188, 23.88], [2.86, 8.536, 18.196], [6.242, 9.621, 22.353], [7.994, 0.53, 21.868], [1.137, 0.384, 19.719], [4.262, 5.814, 19.767], [6.235, 4.373, 22.349], [5.042, 5.166, 13.255], [9.734, 2.94, 23.877], [2.736, 0.497, 23.817], [7.988, 7.036, 23.451], [2.735, 2.938, 23.875], [6.674, 9.97, 17.241], [9.792, 7.035, 19.66], [0.988, 8.506, 22.053], [9.733, 5.747, 23.819], [2.739, 9.622, 22.35], [9.582, 2.706, 16.458], [9.078, 9.797, 13.377], [5.936, 3.585, 14.018], [0.631, 2.323, 13.653], [9.232, 3.298, 12.362], [10.465, 4.556, 14.222], [9.979, 8.375, 14.547], [8.703, 5.969, 12.7], [5.362, 7.805, 14.076], [8.486, 1.037, 16.247], [3.622, 8.934, 14.743], [6.166, 5.076, 20.066], [6.065, 3.986, 17.562], [2.877, 1.802, 19.788], [4.879, 0.053, 15.006], [4.75, 3.674, 15.654], [2.426, 6.963, 19.39], [5.982, 10.449, 13.162], [10.084, 0.561, 14.87], [7.775, 4.184, 14.329], [0.14, 5.295, 11.21], [1.36, 5.972, 15.322], [7.511, 7.809, 18.782]]}, "structure_after_r2SCAN": {"cell_angstrom": [10.5, 10.5, 29.0], "elements": "O O Si O O O O Si Si O O Si O O O Si O O Si Si Si O O Si O O O Si O O Si Si O O O O O Si Si O O O Si Si O O Si O O Si O O O O O O O O O Si O Si Si O O O O Si Si O O Si O Hf O Hf O Hf Hf O O Hf Hf O O O O Hf O O O O O O O Hf O Hf O Hf O Hf O O Hf O O Hf O O O Hf O Hf O O O O O Hf O O O Hf O O O O Hf Hf O Hf Hf Hf O O O Hf O O O O O Hf O Zr Zr Dy O O O O O Zr Zr O Zr O O O O Zr O O O Dy O", "tags": "01110100010100111001001000001100110001001010111011101010000110101111011111221112112122221122211211111212211122222222111112111212122112122221122211111111111111111111111", "positions_angstrom": [[2.293, 9.936, 7.095], [5.746, 0.376, 10.593], [2.94, 3.476, 15.633], [2.875, 4.937, 10.82], [10.026, 10.475, 7.301], [9.818, 7.93, 11.27], [7.614, 9.796, 5.992], [3.198, 8.731, 6.501], [0.568, 2.601, 8.568], [2.829, 7.009, 14.049], [9.346, 1.275, 5.204], [4.38, 6.818, 13.366], [1.461, 1.271, 8.576], [9.196, 4.045, 5.335], [7.452, 2.294, 10.796], [6.586, 6.514, 9.638], [7.35, 0.296, 14.436], [6.15, 9.936, 8.147], [1.002, 10.329, 7.995], [9.308, 6.334, 11.236], [3.392, 6.002, 7.377], [3.493, 7.612, 7.654], [4.168, 7.324, 11.813], [0.441, 7.893, 5.701], [5.853, 1.203, 6.186], [0.282, 7.858, 7.342], [1.754, 5.787, 7.444], [6.083, 5.442, 6.643], [8.139, 6.182, 10.094], [6.394, 8.11, 9.916], [0.398, 6.431, 8.153], [9.341, 2.633, 6.124], [4.77, 3.093, 10.47], [5.662, 2.028, 12.925], [2.081, 8.043, 5.429], [0.166, 2.857, 7.026], [4.703, 9.292, 6.019], [4.232, 4.577, 9.979], [6.062, 10.117, 6.531], [10.09, 9.16, 5.12], [1.258, 3.0, 11.723], [6.029, 2.026, 8.646], [1.363, 4.28, 10.807], [9.2, 10.286, 5.895], [0.664, 9.519, 9.373], [1.215, 3.921, 9.206], [3.485, 8.712, 11.384], [9.614, 5.577, 7.557], [3.814, 9.79, 12.557], [5.974, 2.002, 10.233], [9.793, 2.339, 9.655], [6.267, 6.156, 8.086], [2.559, 2.9, 14.216], [4.55, 5.86, 6.176], [4.037, 9.174, 9.921], [10.116, 6.56, 5.189], [7.469, 5.895, 5.87], [5.995, 3.833, 6.647], [8.076, 2.392, 7.104], [5.615, 9.507, 9.617], [1.957, 4.615, 16.2], [9.087, 5.544, 5.98], [9.047, 2.159, 11.096], [3.85, 4.76, 8.347], [1.874, 8.531, 11.417], [2.939, 2.34, 16.825], [5.497, 5.55, 10.358], [0.662, 8.312, 10.401], [6.465, 2.39, 7.129], [9.56, 0.862, 11.965], [0.834, 6.918, 9.585], [8.914, 4.537, 13.365], [0.272, 2.302, 18.723], [7.678, 10.172, 18.959], [4.074, 0.764, 21.76], [7.566, 2.026, 23.339], [7.23, 9.433, 12.345], [0.387, 6.057, 19.665], [2.006, 3.516, 18.387], [5.812, 3.177, 23.768], [1.013, 10.114, 17.884], [5.634, 8.04, 17.288], [9.312, 4.611, 22.237], [9.202, 4.71, 20.135], [4.074, 6.013, 21.755], [9.319, 0.735, 23.713], [0.563, 0.769, 21.756], [4.068, 7.273, 23.336], [5.785, 6.156, 16.932], [8.901, 10.033, 17.105], [9.322, 8.426, 23.766], [7.57, 8.742, 21.953], [4.071, 8.74, 21.948], [5.117, 2.261, 18.487], [3.76, 8.459, 16.48], [4.067, 2.026, 23.339], [9.411, 10.18, 20.032], [4.185, 0.908, 19.694], [5.907, 10.275, 20.056], [9.133, 3.376, 18.238], [6.302, 2.476, 16.078], [0.564, 2.026, 23.338], [1.71, 10.181, 14.961], [0.563, 3.493, 21.946], [0.566, 7.276, 23.333], [2.41, 9.934, 20.101], [7.59, 4.732, 18.113], [7.676, 6.199, 19.585], [5.823, 0.735, 23.711], [4.066, 3.487, 21.944], [2.316, 5.984, 23.698], [9.319, 9.863, 22.24], [7.562, 6.019, 21.756], [2.315, 4.606, 22.234], [7.564, 3.492, 21.948], [0.558, 6.017, 21.753], [7.996, 1.653, 18.371], [3.796, 4.681, 18.209], [4.398, 7.796, 18.831], [0.094, 9.568, 16.022], [2.204, 4.756, 20.126], [2.316, 8.424, 23.764], [3.78, 10.458, 18.005], [4.857, 1.067, 16.705], [1.15, 7.859, 16.604], [5.817, 5.984, 23.712], [0.334, 4.768, 18.131], [5.816, 8.425, 23.77], [2.509, 8.748, 18.11], [5.822, 9.859, 22.242], [7.574, 0.768, 21.758], [0.738, 0.6, 19.617], [3.859, 6.052, 19.661], [5.815, 4.61, 22.239], [4.964, 5.325, 13.333], [9.314, 3.177, 23.766], [2.316, 0.734, 23.706], [7.568, 7.273, 23.34], [2.315, 3.175, 23.764], [6.324, 10.223, 17.152], [9.39, 7.229, 19.474], [0.569, 8.743, 21.942], [9.313, 5.985, 23.708], [2.32, 9.859, 22.239], [9.212, 2.885, 16.36], [8.861, 9.899, 13.325], [5.73, 3.627, 14.056], [0.559, 2.37, 13.633], [9.172, 3.297, 12.308], [10.315, 4.565, 14.175], [9.811, 8.492, 14.472], [8.626, 5.973, 12.651], [5.173, 8.008, 14.148], [8.144, 1.21, 16.165], [3.292, 9.119, 14.644], [5.763, 5.271, 19.954], [5.668, 4.192, 17.529], [2.483, 2.022, 19.673], [4.581, 0.204, 14.912], [4.482, 4.033, 15.663], [2.028, 7.178, 19.29], [5.769, 10.535, 13.118], [9.799, 0.711, 14.827], [7.602, 4.174, 14.209], [0.086, 5.301, 11.17], [1.049, 6.244, 15.141], [7.099, 8.048, 18.715]]}, "notes_on_the_results": {"known_limit": "Where our DFT code holds a lanthanide's 4f shell in the core, it uses pslibrary's PAW files with an added f projector. That projector was set by agreement with VASP, so a repeat in VASP isn't wholly independent. "}, "run_times": ["melt and quench of 2 cells with the learned potential PET-MAD, 64 runs (167 atoms): 2,020 to 5,222 s each on 4 vCPUs (AMD EPYC, Intel Xeon).", "r²SCAN relaxation in our DFT code, 128 runs (167 atoms): 122 to 805 s each on 16 vCPUs (AMD EPYC, Intel Xeon).", "HSE06 single point in our DFT code, 4 runs (167 atoms): 458 to 646 s each on 16 vCPUs (AMD EPYC)."]}